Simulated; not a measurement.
{"stack": "amorphous Al₂O₃ on SnO(001)", "model": "The clean cell has 221 atoms and is 10.7 × 10.7 Å in the plane. It repeats 15 Å of SnO and 13 Å of amorphous Al₂O₃, with no vacuum. The periodic stack has 15 Å of SnO(001), at its own lattice, and 13 Å of amorphous Al₂O₃, with two abrupt interfaces and no hydrogen. The glass was melted and quenched between the crystal's faces, with springs to keep the crystal whole, on the learned potential NEP89, and then annealed on the learned potential PET-MAD, while a restraint kept the layers from polarising along the normal. This one was chosen from 8 that r²SCAN+rVV10 relaxed, by their energies, gaps, built-in fields and odd coordinations. r²SCAN+rVV10 aged it by keeping whichever of 350 local disturbances lowered it, and relaxed its atoms and its period. Every Sn keeps its four O neighbours, and the outer ones' lone pairs face the glass. Three of those bond to Al, at 2.65 to 2.96 Å, and no other bond crosses. The disorder of so small a cell leaves a built-in field of about 0.2 V/nm in the SnO, in r²SCAN+rVV10. It is one model of many possible local structures.", "method": "Plane-wave PAW DFT, with waves that fade out about a cutoff of 510 eV and end at 561, the one k-point (¼, ¼, ¼) and 0.01 eV of Gaussian smearing. The meta-GGA r²SCAN and the screened hybrid HSE06 each relaxed all the atoms, at a fixed lattice. In this stack r²SCAN has rVV10 and HSE06 has D3(BJ), and the others have no dispersion. A layer's band edges are calculated apart, in the same functional on a k-mesh, and lined up by the potential at its inner atoms. They are the bulk material's, and lack a thin layer's confinement, though a monolayer's are those of the lone sheet. A crystal's have r²SCAN's shift from spin–orbit coupling, which nothing else has, and a glass's lie in the tails of its bands. The edges of SnO are its own crystal's, with the stack's lattice, over the whole zone and with r²SCAN's shift from spin–orbit coupling. The edges of amorphous Al₂O₃ are the mean highest filled and lowest empty levels of 6 bulk cells of about 110 atoms. They lie in its bands' tails, lack spin–orbit coupling, and in HSE06 scatter by 0.16 and 0.10 eV. Learned potentials quenched those cells, which were picked from more for a low energy and a wide gap, and DFT relaxed them.", "known_errors": "Against 36 measured valence offsets at insulators, HSE06 was 0.73 eV off on average (36% of their size), mostly too low. That missed our marks, but beat predicting no change between like cases. Against 21 measured barriers for electrons, counted from either edge of the channel, HSE06 was 0.62 eV off on average (19% of their size). That missed our marks, but beat predicting no change between like cases. Laboratories differ by over 1 eV on several of these pairs, and many samples have an interlayer that these stacks lack. So small an interface with a glass has a dipole of its own: over the unstrained models of SiO₂ on Si(001), HSE06's barrier for holes runs from 3.4 to 4.1 eV, a range of 18%. G₀W₀'s edges aren't shown to be better than the hybrids'. It has no vertex terms or vibrations, its gap of Si is 1.41 eV, or 26% over the 1.12 measured at room temperature, and a start from r²SCAN made seven crystals' gaps 6 to 15% narrower.", "band_offsets": [{"at": "interface 1, SnO(001) under amorphous Al₂O₃", "from": "SnO", "into": "amorphous Al₂O₃", "barrier for holes, eV": {"HSE06": 2.99, "HISS": 3.59, "TASK": 2.58, "r²SCAN": 2.33}, "barrier for electrons, eV": {"HSE06": 2.2, "HISS": 2.52, "TASK": 3.11, "r²SCAN": 1.97}}, {"at": "interface 2, SnO(001) over amorphous Al₂O₃", "from": "SnO", "into": "amorphous Al₂O₃", "barrier for holes, eV": {"HSE06": 3.37, "HISS": 3.98, "TASK": 3.0, "r²SCAN": 2.68}, "barrier for electrons, eV": {"HSE06": 1.83, "HISS": 2.12, "TASK": 2.68, "r²SCAN": 1.62}}], "layers": [{"material": "SnO", "heights_angstrom": [0.0, 15.3], "bulk_gap_eV": {"HSE06": 0.24, "HISS": 0.4, "TASK": 0.43, "r²SCAN": "closed"}, "the edges' shifts by G₀W₀ from HSE06, in the bulk crystal, eV": {"valence": -0.73, "conduction": -0.17}, "HSE06's slope of an electron's energy along z, eV/nm, by a fit that is drawn towards zero where the sites scatter": -0.24}, {"material": "amorphous Al₂O₃", "heights_angstrom": [15.3, 28.4], "bulk_gap_eV": {"HSE06": 5.44, "HISS": 6.51, "TASK": 6.12, "r²SCAN": 4.29}, "HSE06's slope of an electron's energy along z, eV/nm, by a fit that is drawn towards zero where the sites scatter": -0.01}], "this_cell's_own_gap_at_its_k_point_eV": {"HSE06": 1.48, "HISS": 1.66, "TASK": 1.64, "r²SCAN": 1.11}, "structure_in_HSE06": {"lattice_angstrom": [[10.728, 0.0, 0.0], [0.0, 10.728, 0.0], [0.0, 0.0, 28.407]], "symbols": ["Sn", "Sn", "Sn", "Sn", "Sn", "Sn", "Sn", "Sn", "Sn", "Sn", "Sn", "Sn", "Sn", "Sn", "Sn", "Sn", "Sn", "Sn", "Sn", "Sn", "Sn", "Sn", "Sn", "Sn", "Sn", "Sn", "Sn", "Sn", "Sn", "Sn", "Sn", "Sn", "Sn", "Sn", "Sn", "Sn", "Sn", "Sn", "Sn", "Sn", "Sn", "Sn", "Sn", "Sn", "Sn", "Sn", "Sn", "Sn", "O", "O", "O", "O", "O", "O", "O", "O", "O", "O", "O", "O", "O", "O", "O", "O", "O", "O", "O", "O", "O", "O", "O", "O", "O", "O", "O", "O", "O", "O", "O", "O", "O", "O", "O", "O", "O", "O", "O", "O", "O", "O", "O", "O", "O", "O", "O", "O", "Al", "Al", "Al", "Al", "Al", "Al", "Al", "Al", "Al", "Al", "Al", "Al", "Al", "Al", "Al", "Al", "Al", "Al", "Al", "Al", "Al", "Al", "Al", "Al", "Al", "Al", "Al", "Al", "Al", "Al", "Al", "Al", "Al", "Al", "Al", "Al", "Al", "Al", "Al", "Al", "Al", "Al", "Al", "Al", "Al", "Al", "Al", "Al", "Al", "Al", "O", "O", "O", "O", "O", "O", "O", "O", "O", "O", "O", "O", "O", "O", "O", "O", "O", "O", "O", "O", "O", "O", "O", "O", "O", "O", "O", "O", "O", "O", "O", "O", "O", "O", "O", "O", "O", "O", "O", "O", "O", "O", "O", "O", "O", "O", "O", "O", "O", "O", "O", "O", "O", "O", "O", "O", "O", "O", "O", "O", "O", "O", "O", "O", "O", "O", "O", "O", "O", "O", "O", "O", "O", "O", "O"], "positions_angstrom": [[9.95, 4.71, 1.69], [7.1, 1.93, 1.72], [9.7, 10.09, 1.72], [7.16, 7.34, 1.7], [4.55, 4.61, 1.71], [1.75, 2.02, 1.76], [4.3, 9.98, 1.9], [1.83, 7.44, 1.87], [9.78, 2.04, 4.03], [9.82, 7.39, 4.02], [7.26, 4.63, 3.98], [4.44, 1.97, 4.08], [7.05, 10.0, 4.05], [4.52, 7.26, 4.07], [1.87, 4.7, 4.05], [1.62, 10.1, 4.11], [9.93, 4.61, 6.52], [7.13, 1.9, 6.53], [9.75, 9.97, 6.53], [7.19, 7.27, 6.53], [4.57, 4.58, 6.53], [1.77, 1.94, 6.53], [4.39, 9.94, 6.54], [1.82, 7.3, 6.53], [9.82, 1.92, 8.8], [9.87, 7.28, 8.81], [7.25, 4.58, 8.8], [4.46, 1.89, 8.81], [7.07, 9.94, 8.81], [4.51, 7.25, 8.81], [1.89, 4.61, 8.8], [1.71, 9.97, 8.81], [9.96, 4.46, 11.24], [7.14, 1.83, 11.31], [9.74, 9.92, 11.28], [7.16, 7.23, 11.29], [4.64, 4.52, 11.27], [1.8, 1.82, 11.25], [4.39, 9.89, 11.34], [1.92, 7.23, 11.28], [9.86, 1.86, 13.6], [9.91, 7.16, 13.35], [7.3, 4.51, 13.6], [4.45, 1.86, 13.62], [7.06, 9.9, 13.63], [4.53, 7.18, 13.66], [1.97, 4.47, 13.5], [1.7, 9.92, 13.63], [0.39, 8.65, 7.63], [3.08, 8.62, 7.76], [5.93, 5.91, 7.69], [0.51, 3.28, 7.73], [8.39, 0.57, 7.72], [3.03, 0.57, 7.69], [0.35, 0.6, 7.63], [0.57, 5.97, 7.7], [3.24, 5.94, 7.63], [5.88, 3.22, 7.74], [8.56, 3.25, 7.61], [3.2, 3.25, 7.65], [8.45, 8.61, 7.73], [8.6, 5.94, 7.65], [5.76, 8.59, 7.63], [5.72, 0.54, 7.64], [0.58, 6.11, 2.93], [3.03, 8.68, 3.17], [5.78, 8.56, 12.43], [3.31, 5.86, 12.37], [8.33, 0.67, 2.99], [0.56, 3.18, 12.46], [8.47, 8.49, 12.58], [5.71, 8.61, 2.86], [8.56, 3.33, 2.75], [5.93, 5.93, 2.86], [5.87, 3.24, 2.96], [0.5, 3.41, 2.98], [8.61, 6.02, 2.84], [0.35, 8.79, 2.86], [3.24, 6.03, 2.82], [3.19, 3.33, 2.93], [0.63, 5.87, 12.41], [0.39, 8.54, 12.36], [5.7, 0.5, 12.45], [5.99, 5.86, 12.47], [0.31, 0.73, 2.86], [3.26, 3.16, 12.31], [3.01, 0.5, 12.49], [8.37, 0.46, 12.49], [5.92, 3.18, 12.54], [3.09, 8.54, 12.59], [8.4, 8.7, 2.92], [0.33, 0.52, 12.35], [5.66, 0.56, 2.89], [8.67, 5.85, 12.35], [2.97, 0.66, 3.0], [8.6, 3.16, 12.36], [9.07, 10.6, 25.89], [2.09, 3.32, 20.8], [3.01, 0.29, 19.82], [6.72, 6.36, 23.13], [3.87, 10.0, 27.37], [7.06, 5.71, 26.33], [2.09, 9.48, 22.74], [9.69, 1.52, 17.9], [0.48, 2.55, 25.54], [4.62, 1.81, 21.96], [4.33, 4.85, 22.22], [9.98, 2.03, 21.09], [5.85, 3.35, 24.66], [9.53, 10.09, 20.45], [2.65, 4.83, 24.62], [3.23, 6.18, 19.7], [7.37, 0.62, 23.61], [9.87, 9.3, 17.65], [9.59, 7.55, 26.65], [10.08, 5.03, 25.68], [8.38, 3.0, 25.4], [4.66, 9.98, 24.34], [5.74, 5.15, 19.03], [6.42, 0.78, 20.47], [5.54, 7.91, 18.98], [7.22, 9.01, 21.53], [7.24, 3.89, 21.58], [10.41, 6.53, 15.89], [10.1, 3.92, 22.91], [9.41, 6.7, 21.36], [1.48, 6.44, 22.07], [1.45, 7.45, 24.93], [1.59, 8.69, 27.59], [2.18, 2.0, 17.81], [3.86, 9.79, 17.59], [4.32, 7.21, 26.29], [1.67, 0.0, 25.79], [1.37, 4.54, 16.55], [0.5, 5.93, 19.38], [1.87, 7.73, 16.96], [4.46, 7.93, 21.91], [8.36, 6.86, 18.39], [6.96, 2.98, 18.39], [3.72, 1.83, 25.08], [6.3, 0.74, 26.41], [1.58, 8.59, 19.93], [9.54, 4.39, 17.12], [10.49, 0.58, 23.55], [7.33, 10.22, 18.19], [6.92, 8.44, 24.89], [3.56, 3.18, 21.8], [9.11, 4.4, 24.33], [2.99, 7.37, 21.04], [4.98, 6.5, 22.72], [1.89, 10.01, 21.08], [7.67, 10.12, 19.97], [10.67, 6.72, 25.45], [6.4, 10.4, 24.82], [10.58, 5.6, 22.34], [6.71, 1.24, 18.71], [6.84, 10.68, 22.1], [5.28, 2.04, 25.87], [2.62, 5.3, 22.89], [4.37, 6.7, 18.5], [0.54, 7.29, 20.78], [10.49, 2.3, 23.9], [0.56, 3.07, 21.58], [2.89, 6.44, 25.4], [1.07, 4.3, 25.18], [8.95, 6.06, 16.92], [5.68, 8.4, 20.7], [3.85, 9.22, 22.96], [8.88, 0.05, 17.32], [6.24, 2.3, 21.43], [2.08, 1.83, 25.68], [7.13, 6.63, 24.83], [6.0, 4.33, 23.0], [2.58, 3.47, 17.01], [9.85, 3.32, 26.42], [5.5, 10.52, 27.58], [4.56, 5.16, 20.43], [1.73, 7.12, 18.66], [3.08, 8.81, 16.43], [1.49, 7.85, 23.22], [7.08, 4.09, 19.82], [8.77, 5.98, 26.84], [3.99, 3.67, 24.64], [4.56, 0.6, 20.65], [6.89, 8.24, 23.09], [10.7, 9.44, 19.21], [6.97, 4.03, 25.88], [6.76, 6.64, 18.91], [3.06, 9.32, 19.11], [3.59, 10.62, 25.62], [4.38, 1.08, 23.55], [10.06, 0.41, 21.84], [7.28, 2.27, 24.12], [3.42, 8.24, 27.42], [8.84, 3.16, 21.82], [0.55, 1.62, 17.33], [10.68, 8.14, 27.86], [8.93, 8.48, 21.31], [1.51, 6.27, 16.07], [5.82, 4.04, 17.68], [8.31, 8.55, 17.97], [1.43, 8.91, 25.8], [2.21, 1.96, 19.68], [5.13, 8.41, 25.25], [1.89, 5.03, 20.2], [8.64, 2.98, 17.6], [8.47, 8.86, 26.01], [10.67, 0.58, 25.93], [3.38, 0.7, 17.9], [5.54, 6.23, 26.98], [8.01, 1.17, 26.42], [2.12, 10.41, 27.67], [9.58, 1.24, 19.62], [8.93, 10.69, 24.11], [0.1, 8.21, 16.67], [5.65, 9.41, 17.98], [10.49, 4.57, 15.64], [1.36, 10.61, 23.83], [0.29, 4.72, 18.07], [7.86, 5.81, 21.9], [9.46, 6.2, 19.59]]}, "run_times": ["r²SCAN relaxation (221 atoms): 80 s on 16 vCPUs (AMD EPYC).", "r²SCAN single point with a search for lower states in the DFT code (221 atoms): 106 s on 16 vCPUs (AMD EPYC).", "HSE06 relaxation (221 atoms): 338 s on 16 vCPUs (AMD EPYC).", "HSE06 single point with a search for lower states in the DFT code (221 atoms): 36 s on one H200.", "HISS single point with a search for lower states in the DFT code (221 atoms): 60 s on one H200.", "TASK single point with a search for lower states in the DFT code (221 atoms): 124 s on 16 vCPUs (AMD EPYC)."]}